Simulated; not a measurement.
{"formula": "FrS2AtO8", "space_group": "C2/m", "property": "refractive index and optical absorption", "method": {"name": "r²SCAN by independent particles, moved to HSE06's gap, without excitons, local fields, phonons or spin–orbit coupling", "program": "dft", "known_error": "In our tests on 54 crystals with direct gaps over 1.2 eV, it missed the refractive index measured below the gap by 3% on average, while Abbe numbers were about a quarter too high, and absorption near the edge was often only half the measured."}, "notes": ["Local fields, which are strong in a molecule or a molecular ion, would lower the index most along its bonds, and can halve the birefringence. If p, d or f levels of At form a band edge, spin–orbit coupling mixes them, which can brighten a weak or forbidden transition, though not one that parity forbids, and can shrink the spread between polarisations.", "The onsets share the error of HSE06's gap. In our tests on 150 semiconductors to which it gave 1 to 4 eV, HSE06 missed the measured gap by 0.3 eV on average, and was up to about 1 eV too narrow in ionic ones.", "Coordinates of k are in the reciprocal axes of the conventional cell.", "The remaining notes are on the crystal's structure and ground state.", "Nearly all the compounds of At and Fr from which the hull is built are copies of like elements' compounds, so a missing competing phase is likelier than usual.", "Spin–orbit coupling, left out unless a result names it, is strong in At. In our r²SCAN tests it raised four astatides' formation energies by 0.2 eV per At atom, lowered KAtF₄'s by as much, and narrowed the astatides' gaps by up to 0.9 eV.", "The gap in r²SCAN is typically 20 to 30% too narrow, by our tests."], "caution": "Some of these results are doubtful; see the notes after them.", "values": {"refractive_index_at_long_wavelengths": 1.7, "electronic_permittivity": 2.9, "refractive_index_at_589_nm": 1.74, "refractive_index_at_589_nm_by_polarisation": {"nearly perpendicular to the bc plane": 1.56, "along b": 1.81, "at 6° from c": 1.83}, "birefringence_at_long_wavelengths": 0.239, "birefringence_at_589_nm": 0.273, "abbe_number": 27, "onset_of_direct_absorption_at_1_per_μm_eV": 4.37, "onset_above_band_gap_eV": 0.43, "onset_of_direct_absorption_at_10_per_μm_eV": 4.62, "direct_absorption_at_589_nm_per_μm": 0, "efficiency_of_an_ideal_solar_cell_0.5_μm_thick_by_direct_absorption_percent": 0.0}, "structure": {"cell": {"a": 10.066, "b": 5.345, "c": 9.52, "beta": 112.4}, "sites": [["Fr", "2a", 0, 0, 0], ["S", "4i", 0.4049, 0, 0.2666], ["At", "2c", 0, 0, 0.5], ["O", "4i", 0.2915, 0, 0.3237], ["O", "4i", 0.3627, 0, 0.1033], ["O", "8j", 0.0056, 0.2753, 0.3287]], "relaxed_in": "r²SCAN", "starting_structure": "a guess, made by putting other elements into another crystal's structure, with its cell estimated from like compounds, by learned potentials and a fit to DFT's volumes"}, "ground_state": {"method": "r²SCAN", "program": "dft", "energy_above_hull_meV_per_atom": 0, "magnetic_order": "none"}, "notes_on_the_results": {"notes": ["Every transition is moved up by 0.94 eV, which makes the least direct gap 4.15 eV, as in HSE06. The band gap in HSE06 is 3.94 eV, and without phonons nothing is absorbed between the two.", "The transition across r²SCAN's least direct gap, at a point near k = (0.04, 0.51, −0.03), is forbidden or nearly so: its Kane energy 2|p|²/m is under 0.01 eV. The first transition at that point whose mean Kane energy is 1 eV or more lies 0.70 eV higher.", "Some polarisation reaches 1 per μm at 4.32 eV, and at 5.34 eV all of them do, a spread of 1.03 eV. The first polarisation lies along b and the last nearly perpendicular to the bc plane, 90° apart.", "Up to 11 eV, the mean ε₂, smoothed by 0.1 eV, has peaks of 2.9 at 4.9 eV, 3.0 at 6.7 eV and 0.52 at 8.6 eV.", "Spin–orbit coupling, which is left out, widens the least direct gap by 0.08 eV, and may move the onsets by as much."]}, "run_times": {"this_property": ["HSE06 single point with band energies (12 atoms, 24 k-points, bands at 6 k-points): 41 s on 16 vCPUs (Intel Xeon).", "r²SCAN single point with independent-particle optics, 2 runs (12 atoms, 72 k-points): 30 s (1 k-point for the optics, 23 empty bands) and 7.2 min (47 empty bands, k·p interpolation between the k-points) on 4 vCPUs (Intel Xeon).", "Together these used 42 vCPU-minutes."]}}